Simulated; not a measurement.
{"series": "S on O in In₂O₃", "what_changes": "the dopant's concentration, and with it the shape of its ordered array", "about": "These values are gathered from the members' own records, and the series may have further members that aren't given here. A pair of members is compared in the methods that have both. The methods disagree on it if two put it in opposite orders, each by more than any stated margin, and it's otherwise too close to tell if one is within that margin. Signs are counted likewise. A percentage is null where the mean size is within the margin. Agreement between methods doesn't show that they're right.", "quantities": [{"quantity": "free electrons for each dopant, with holes negative", "methods_and_checks": ["Plane-wave PAW calculations in VASP 6.6.1 (our patched build) of ordered supercells with the undoped lattice, on r²SCAN's structures (with rVV10 in a layered host), with no spin–orbit coupling. Our own script unfolds their bands onto the host's."], "members": [{"member": "1.04% of the O sites (4.8×10²⁰ cm⁻³)", "note": "In r²SCAN, TASK and LAK other states lie between the host's edges, so the cell's own gap is narrower.", "r²SCAN": 0.0, "TASK": 0.0, "LAK": 0.0}, {"member": "2.08% of the O sites (9.5×10²⁰ cm⁻³)", "note": "In HSE06, r²SCAN, TASK and LAK other states lie between the host's edges, so the cell's own gap is narrower.", "HSE06": 0.0, "r²SCAN": 0.0, "TASK": 0.0, "LAK": 0.0}, {"member": "4.17% of the O sites (1.9×10²¹ cm⁻³)", "note": "In HSE06, r²SCAN, TASK and LAK other states lie between the host's edges, so the cell's own gap is narrower.", "HSE06": 0.0, "r²SCAN": 0.0, "TASK": 0.0, "LAK": 0.0}], "agreement": {"margin": 0.15, "all methods": {"on_each_member's_sign": {"agree": 0, "disagree": 0, "too_close_to_tell": 3}, "on_each_pair's_order": {"agree": 0, "disagree": 0, "too_close_to_tell": 3}}, "TASK against r²SCAN": {"on_each_member's_sign": {"agree": 0, "disagree": 0, "too_close_to_tell": 3}, "on_each_pair's_order": {"agree": 0, "disagree": 0, "too_close_to_tell": 3}, "mean_difference": 0.0, "mean_absolute_difference_as_percent_of_the_mean_size": null, "mean_absolute_difference_in_changes_between_members_as_percent_of_their_mean_size": null}, "LAK against r²SCAN": {"on_each_member's_sign": {"agree": 0, "disagree": 0, "too_close_to_tell": 3}, "on_each_pair's_order": {"agree": 0, "disagree": 0, "too_close_to_tell": 3}, "mean_difference": 0.0, "mean_absolute_difference_as_percent_of_the_mean_size": null, "mean_absolute_difference_in_changes_between_members_as_percent_of_their_mean_size": null}, "HSE06 against r²SCAN": {"on_each_member's_sign": {"agree": 0, "disagree": 0, "too_close_to_tell": 2}, "on_each_pair's_order": {"agree": 0, "disagree": 0, "too_close_to_tell": 1}, "mean_difference": 0.0, "mean_absolute_difference_as_percent_of_the_mean_size": null, "mean_absolute_difference_in_changes_between_members_as_percent_of_their_mean_size": null}}}, {"quantity": "the gap between the cell's own filled and empty bands, at the undoped lattice, in eV", "methods_and_checks": ["Plane-wave PAW calculations in VASP 6.6.1 (our patched build) of ordered supercells with the undoped lattice, on r²SCAN's structures (with rVV10 in a layered host), with no spin–orbit coupling. Our own script unfolds their bands onto the host's. It's over the k-points that were run, and counts the dopant's own bands. It's negative where they overlap, and isn't given where the carriers are clearly free or a band is partly filled. "], "members": [{"member": "1.04% of the O sites (4.8×10²⁰ cm⁻³)", "note": "In r²SCAN, TASK and LAK other states lie between the host's edges, so the cell's own gap is narrower.", "r²SCAN": 1.291, "TASK": 2.272, "LAK": 1.583}, {"member": "2.08% of the O sites (9.5×10²⁰ cm⁻³)", "note": "In HSE06, r²SCAN, TASK and LAK other states lie between the host's edges, so the cell's own gap is narrower.", "HSE06": 2.131, "r²SCAN": 1.298, "TASK": 2.279, "LAK": 1.591}, {"member": "4.17% of the O sites (1.9×10²¹ cm⁻³)", "note": "In HSE06, r²SCAN, TASK and LAK other states lie between the host's edges, so the cell's own gap is narrower.", "HSE06": 2.222, "r²SCAN": 1.373, "TASK": 2.348, "LAK": 1.677}], "agreement": {"margin": 0.01, "all methods": {"on_each_member's_sign": {"agree": 3, "disagree": 0}, "on_each_pair's_order": {"agree": 2, "disagree": 0, "too_close_to_tell": 1}}, "TASK against r²SCAN": {"on_each_member's_sign": {"agree": 3, "disagree": 0}, "on_each_pair's_order": {"agree": 2, "disagree": 0, "too_close_to_tell": 1}, "mean_difference": 0.979, "mean_absolute_difference_as_percent_of_the_mean_size": 74.1, "mean_absolute_difference_in_changes_between_members_as_percent_of_their_mean_size": 7.3}, "LAK against r²SCAN": {"on_each_member's_sign": {"agree": 3, "disagree": 0}, "on_each_pair's_order": {"agree": 2, "disagree": 0, "too_close_to_tell": 1}, "mean_difference": 0.296, "mean_absolute_difference_as_percent_of_the_mean_size": 22.4, "mean_absolute_difference_in_changes_between_members_as_percent_of_their_mean_size": 14.6}, "HSE06 against r²SCAN": {"on_each_member's_sign": {"agree": 2, "disagree": 0}, "on_each_pair's_order": {"agree": 1, "disagree": 0}, "mean_difference": 0.841, "mean_absolute_difference_as_percent_of_the_mean_size": 63.0, "mean_absolute_difference_in_changes_between_members_as_percent_of_their_mean_size": 21.3}}}, {"quantity": "the change in the gap between the host's band edges, at the undoped lattice, in eV", "methods_and_checks": ["Plane-wave PAW calculations in VASP 6.6.1 (our patched build) of ordered supercells with the undoped lattice, on r²SCAN's structures (with rVV10 in a layered host), with no spin–orbit coupling. Our own script unfolds their bands onto the host's. None of these functionals has the carriers' dynamical screening, which narrows a real doped crystal's gap, and only the hybrid has part of their exchange. The gap's narrowing by carriers missed our check: for Si in β-Ga₂O₃ and Zn in GaAs, HSE06 gave only about 12% of that inferred from measurements, and the meta-GGAs about 5%. For 11 isovalent dopants in tetrahedral hosts and In₂O₃, HSE06's change of gap, with the lattice free, always had the measured sign, and a median error of 0.02 eV, or 18% (15 to 34% in the meta-GGAs). It missed our check on the differences between one host's dopants. The array's shape matters. For 147 dopants in two shapes of cell, scaled to one concentration, r²SCAN's change of gap differed by a median of 0.012 eV (28% of it), and for one in ten by over 0.04 eV, or more than its own size. The edges are the host's own, at 0.19 of the way from Γ to H and at Γ, and each is the mean of any states that the dopant splits, at one k-point of the cell. Its own states, a split-off one or another valley may lie further into the gap."], "members": [{"member": "1.04% of the O sites (4.8×10²⁰ cm⁻³)", "note": "In r²SCAN, TASK and LAK other states lie between the host's edges, so the cell's own gap is narrower.", "r²SCAN": 0.051, "TASK": 0.046, "LAK": 0.053}, {"member": "2.08% of the O sites (9.5×10²⁰ cm⁻³)", "note": "In HSE06, r²SCAN, TASK and LAK other states lie between the host's edges, so the cell's own gap is narrower.", "HSE06": 0.079, "r²SCAN": 0.105, "TASK": 0.067, "LAK": 0.111}, {"member": "4.17% of the O sites (1.9×10²¹ cm⁻³)", "note": "In HSE06, r²SCAN, TASK and LAK other states lie between the host's edges, so the cell's own gap is narrower.", "HSE06": 0.156, "r²SCAN": 0.165, "TASK": 0.15, "LAK": 0.18}], "agreement": {"margin": 0.01, "all methods": {"on_each_member's_sign": {"agree": 3, "disagree": 0}, "on_each_pair's_order": {"agree": 3, "disagree": 0}}, "TASK against r²SCAN": {"on_each_member's_sign": {"agree": 3, "disagree": 0}, "on_each_pair's_order": {"agree": 3, "disagree": 0}, "mean_difference": -0.0193, "mean_absolute_difference_as_percent_of_the_mean_size": 18.1, "mean_absolute_difference_in_changes_between_members_as_percent_of_their_mean_size": 28.9}, "LAK against r²SCAN": {"on_each_member's_sign": {"agree": 3, "disagree": 0}, "on_each_pair's_order": {"agree": 3, "disagree": 0}, "mean_difference": 0.00767, "mean_absolute_difference_as_percent_of_the_mean_size": 7.2, "mean_absolute_difference_in_changes_between_members_as_percent_of_their_mean_size": 11.4}, "HSE06 against r²SCAN": {"on_each_member's_sign": {"agree": 2, "disagree": 0}, "on_each_pair's_order": {"agree": 1, "disagree": 0}, "mean_difference": -0.0175, "mean_absolute_difference_as_percent_of_the_mean_size": 13.0, "mean_absolute_difference_in_changes_between_members_as_percent_of_their_mean_size": 28.3}}}, {"quantity": "the change in the gap once the lattice is free, in eV", "methods_and_checks": ["Plane-wave PAW calculations in VASP 6.6.1 (our patched build) of ordered supercells with the undoped lattice, on r²SCAN's structures (with rVV10 in a layered host), with no spin–orbit coupling. Our own script unfolds their bands onto the host's. None of these functionals has the carriers' dynamical screening, which narrows a real doped crystal's gap, and only the hybrid has part of their exchange. The gap's narrowing by carriers missed our check: for Si in β-Ga₂O₃ and Zn in GaAs, HSE06 gave only about 12% of that inferred from measurements, and the meta-GGAs about 5%. For 11 isovalent dopants in tetrahedral hosts and In₂O₃, HSE06's change of gap, with the lattice free, always had the measured sign, and a median error of 0.02 eV, or 18% (15 to 34% in the meta-GGAs). It missed our check on the differences between one host's dopants. The array's shape matters. For 147 dopants in two shapes of cell, scaled to one concentration, r²SCAN's change of gap differed by a median of 0.012 eV (28% of it), and for one in ten by over 0.04 eV, or more than its own size. The edges are the host's own, at 0.19 of the way from Γ to H and at Γ, and each is the mean of any states that the dopant splits, at one k-point of the cell. Its own states, a split-off one or another valley may lie further into the gap. To that is added the undoped host's change of gap, in r²SCAN, under the strain that would free the doped cell."], "members": [{"member": "1.04% of the O sites (4.8×10²⁰ cm⁻³)", "note": "In r²SCAN, TASK and LAK other states lie between the host's edges, so the cell's own gap is narrower.", "r²SCAN": 0.013, "TASK": 0.008, "LAK": 0.016}, {"member": "2.08% of the O sites (9.5×10²⁰ cm⁻³)", "note": "In HSE06, r²SCAN, TASK and LAK other states lie between the host's edges, so the cell's own gap is narrower.", "HSE06": 0.004, "r²SCAN": 0.03, "TASK": -0.008, "LAK": 0.036}, {"member": "4.17% of the O sites (1.9×10²¹ cm⁻³)", "note": "In HSE06, r²SCAN, TASK and LAK other states lie between the host's edges, so the cell's own gap is narrower.", "HSE06": 0.002, "r²SCAN": 0.011, "TASK": -0.004, "LAK": 0.026}], "agreement": {"margin": 0.01, "all methods": {"on_each_member's_sign": {"agree": 0, "disagree": 0, "too_close_to_tell": 3}, "on_each_pair's_order": {"agree": 0, "disagree": 1, "too_close_to_tell": 2}}, "TASK against r²SCAN": {"on_each_member's_sign": {"agree": 0, "disagree": 0, "too_close_to_tell": 3}, "on_each_pair's_order": {"agree": 0, "disagree": 1, "too_close_to_tell": 2}, "mean_difference": -0.0193, "mean_absolute_difference_as_percent_of_the_mean_size": 107.4, "mean_absolute_difference_in_changes_between_members_as_percent_of_their_mean_size": 173.7}, "LAK against r²SCAN": {"on_each_member's_sign": {"agree": 3, "disagree": 0}, "on_each_pair's_order": {"agree": 1, "disagree": 0, "too_close_to_tell": 2}, "mean_difference": 0.008, "mean_absolute_difference_as_percent_of_the_mean_size": 44.4, "mean_absolute_difference_in_changes_between_members_as_percent_of_their_mean_size": 63.2}, "HSE06 against r²SCAN": {"on_each_member's_sign": {"agree": 0, "disagree": 0, "too_close_to_tell": 2}, "on_each_pair's_order": {"agree": 0, "disagree": 0, "too_close_to_tell": 1}, "mean_difference": -0.0175, "mean_absolute_difference_as_percent_of_the_mean_size": 85.4, "mean_absolute_difference_in_changes_between_members_as_percent_of_their_mean_size": 89.5}}}, {"quantity": "the lattice's mean linear strain over the dopants' density, in Å³", "methods_and_checks": ["r²SCAN in VASP 6.6.1 (our patched build): the stress of an ordered supercell, relaxed at the undoped lattice, over the host's stiffness. Against measured lattices, for 17 dopants in Si, Ge, diamond, GaAs, GaSb and two oxides, the median error in the strain over the dopants' density was 0.25 Å³, or 9%, with every sign right, which passed our check. In those oxides, Nb's in SrTiO₃ was 1% too large, and Sn's in In₂O₃ 37% too small. It has no layered host."], "members": [{"member": "1.04% of the O sites (4.8×10²⁰ cm⁻³)", "note": "In r²SCAN, TASK and LAK other states lie between the host's edges, so the cell's own gap is narrower.", "r²SCAN": 4.63}, {"member": "2.08% of the O sites (9.5×10²⁰ cm⁻³)", "note": "In HSE06, r²SCAN, TASK and LAK other states lie between the host's edges, so the cell's own gap is narrower.", "r²SCAN": 4.64}, {"member": "4.17% of the O sites (1.9×10²¹ cm⁻³)", "note": "In HSE06, r²SCAN, TASK and LAK other states lie between the host's edges, so the cell's own gap is narrower.", "r²SCAN": 4.73}]}]}